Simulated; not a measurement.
{"formula": "Zn2Sn3O8", "space_group": "C2/m", "property": "Bader charges", "method": {"name": "r²SCAN, with Bader's analysis of the density", "program": "our DFT code", "known_error": "In our tests on over 100 crystals, our DFT code's and VASP's mean charges of an element differed by 0.01 e in the median, and by about 0.3 e at most, in perchlorates, where our DFT code's match a calculation with all the electrons."}, "notes": ["A Bader charge is not an oxidation state: in a salt it's usually smaller, and in an alloy it also counts how the atoms share the space.", "Our own script averages the atoms' charges, and gives any maximum of the density on a bond between two like atoms of a non-metal or metalloid to those atoms.", "The values leave out spin–orbit coupling.", "The remaining notes are on the crystal's structure and ground state.", "The gap of an oxide of Zn, Cd, In or tetravalent Sn in r²SCAN is often half the real one."], "structure": {"cell": {"a": 9.862, "b": 6.132, "c": 5.394, "beta": 99.88}, "sites": [["Zn", "4i", 0.3022, 0, 0.9284], ["Sn", "2a", 0, 0, 0], ["Sn", "4h", 0, 0.2563, 0.5], ["O", "4i", 0.1047, 0, 0.3614], ["O", "4i", 0.393, 0, 0.6316], ["O", "8j", 0.124, 0.2289, 0.8607]], "relaxed_in": "r²SCAN", "starting_structure": "a calculated one from the Alexandria database"}, "values": {"mean_charges_e": {"Zn": 1.37, "Sn": 2.53, "O": -1.29}, "mean_basin_volumes_Å3": {"Zn": 10.5, "Sn": 10.0, "O": 13.7}}, "ground_state": {"method": "r²SCAN", "program": "our DFT code", "energy_above_hull_meV_per_atom": 107, "magnetic_order": "none"}, "notes_on_the_results": {"notes": ["The remaining notes are on the crystal's structure and ground state.", "Another structure of this formula, one from the Materials Project in space group P6_3mc, lies 23 meV per atom below the crystal."]}, "run_times": {"this_property": ["Our DFT code, r²SCAN single point with Bader charges (13 atoms, 240 k-points): 25 s on 4 vCPUs (AMD EPYC)."]}}